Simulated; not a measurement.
{"material": "amorphous SiO₂/largely crystalline HfO₂ with an oxide layer of 75% Na and 25% In", "family": "dipole layers between amorphous silica and largely crystalline hafnia", "design": {"dopant": "In", "codopant": "Na", "share": 75}, "added_cations_1e14_per_cm2": {"In": 1.81, "Na": 5.44}, "method": "Learned potentials made this structure. NEP89 quenched the two films, and PET-MAD relaxed them, and then, with every mass set to 25 u, melted the middle of the stack at 5000 K, held it at 3200 K for 4.5 ps, cooled it to 1400 K in 9 ps and then to 100 K, and relaxed it. r²SCAN at 500 eV (PAW, Γ point, dipole correction) then relaxed it for up to 12 steps, towards 0.12 eV/Å. Atoms tagged 0 stayed where the potentials put them, and those tagged 2 moved as one body. The undoped stacks' and crystalline oxides' values were calculated beforehand in the DFT code, with the same PAW files. A threshold shift is the vacuum step of a blank, which is the same stack with a layer of HfO₂, less this stack's.", "check_against_measurements": "This method missed its check: for six elements, differences between mean shifts were 0.32 V off, where 0.25 was allowed and predicting no change gives 0.44. That supports a large change's direction, and not its size. The other quantities are unchecked. No measured shift was compared for In. No measured shift was compared for Na.", "limits": "There is no silicon channel, gate metal or fixed charge, and the layer was put at the interface by hand. The potentials have no explicit long-range electrostatics. PET-MAD's energies favour large dipoles more than r²SCAN's do, so it probably exaggerates differences between layers. The slab's free faces can set its gap. The melt's height is fixed by an assumed volume for each oxide, which the added thickness mostly repeats.", "note": "This is one small glass. Its step scatters from glass to glass by 0.6 to 1.2 V, depending on the layer, so only the mean of many is a prediction. A state's shares are as the DFT code divides it among the atoms, and another division would give other shares.", "zero_of_the_shifts": "The blank only adds HfO₂ to HfO₂, which should shift nothing, yet its vacuum step lies 0.26 ± 0.05 V from that of the stack with no layer, for an unknown cause. So the zero of these shifts is unsure by about that much, and those from the blank were mostly more negative than the measured ones.", "threshold_shift_of_all_cells_V": {"mean": -1.382, "standard_error": 0.087, "cells": 126, "mean_from_the_stack_with_no_layer": -1.115}, "r2SCAN": {"vacuum_step_hafnia_less_silica_eV": 0.392, "slab_gap_eV": 3.035, "highest_filled_state_shares": {"O": 0.95, "Si": 0.0, "Hf": 0.04, "Na": 0.0, "In": 0.0}, "lowest_empty_state_shares": {"O": 0.53, "Si": 0.07, "Hf": 0.03, "Na": 0.02, "In": 0.35}, "threshold_shift_V": -1.687, "largest_force_left_eV_per_angstrom": 0.329, "dopants": {"In": {"effective_coordination_number": 4.21, "oxygen_bond_angstrom": 2.096, "share_of_its_oxygens_on_Si": 0.67, "share_of_its_oxygens_on_Hf": 0.44}, "Na": {"effective_coordination_number": 4.36, "oxygen_bond_angstrom": 2.375, "share_of_its_oxygens_on_Si": 0.44, "share_of_its_oxygens_on_Hf": 0.7}}, "Si_O_Si_bridges": 41, "oxygens_on_one_Si": 14, "O_O_bonds": 0}, "structure_from_the_learned_potentials": {"cell_angstrom": [10.5, 10.5, 28.0], "elements": "O O Si O O O O Si O O O Si O O O Si O Si Si O O O O O O O Si O Si Si O O O Si O O Si O Si O Si O O O O Si O O Si O Si O O O O Si O O Si O O Si Si O O Si Si O Si Si O O O O Hf O O O O O O O O O Hf Hf O Hf Hf O O Hf O Hf O O O Hf O Hf Hf O O O O O O Hf Hf O O O Hf Hf O O Hf O Hf O O Hf O O O Hf O O O O Hf Hf O Hf O O O Hf O O O O Hf Hf Na In Na Na O Na O Na O Na O In O O", "tags": "10001001100001100100101100100110101011111001100111110011100001001111001122121112221222121112211211212121222122111212121122221221111222112111212111111111111111", "positions_angstrom": [[6.348, 9.176, 9.831], [10.329, 9.98, 5.386], [3.38, 1.358, 6.089], [6.757, 5.049, 8.283], [0.85, 9.202, 9.754], [6.169, 8.656, 5.586], [4.841, 9.188, 7.768], [3.201, 0.029, 11.84], [2.65, 9.97, 15.514], [3.032, 5.545, 5.161], [8.821, 7.913, 5.462], [7.364, 7.682, 6.129], [7.902, 3.769, 6.314], [8.056, 7.422, 10.338], [3.241, 1.986, 10.129], [0.332, 0.782, 6.204], [10.494, 8.426, 7.494], [4.315, 2.094, 8.987], [10.331, 9.633, 8.584], [9.469, 2.91, 8.31], [9.131, 4.066, 10.67], [4.723, 3.605, 8.91], [4.797, 6.024, 9.94], [5.537, 1.023, 9.087], [10.488, 4.592, 6.606], [1.016, 7.548, 5.195], [10.258, 3.525, 9.63], [3.54, 8.05, 5.823], [9.413, 3.357, 6.75], [5.739, 7.364, 13.848], [7.752, 3.816, 13.088], [0.295, 0.471, 7.808], [0.746, 2.563, 10.474], [10.304, 8.426, 5.864], [2.653, 4.133, 14.426], [1.853, 0.997, 5.769], [1.345, 8.377, 11.088], [6.199, 7.165, 12.259], [4.134, 3.511, 14.791], [6.195, 1.768, 12.158], [2.233, 2.685, 11.183], [9.912, 2.078, 5.882], [6.963, 6.157, 5.826], [6.236, 4.212, 11.014], [0.75, 4.72, 9.063], [3.625, 4.202, 5.927], [1.872, 6.428, 7.326], [2.414, 1.457, 12.266], [7.681, 8.49, 9.191], [3.881, 9.96, 10.355], [5.694, 4.748, 9.553], [1.926, 9.54, 12.072], [3.558, 1.579, 7.696], [3.666, 2.724, 5.238], [5.22, 3.874, 13.579], [5.081, 9.981, 9.244], [4.283, 10.275, 12.965], [4.324, 0.111, 5.622], [2.386, 6.914, 5.843], [5.187, 4.408, 6.295], [7.48, 7.823, 7.729], [7.813, 7.313, 11.939], [4.714, 9.126, 6.167], [2.556, 3.998, 7.151], [0.152, 7.677, 11.85], [9.068, 4.426, 12.247], [6.27, 3.283, 12.399], [2.514, 7.326, 10.767], [6.7, 4.818, 6.672], [1.29, 4.928, 7.562], [10.399, 4.025, 13.013], [8.796, 9.667, 9.091], [6.451, 5.607, 22.775], [1.201, 8.361, 21.014], [5.098, 5.225, 18.071], [1.193, 5.633, 20.823], [0.546, 2.141, 15.288], [9.211, 3.627, 16.192], [8.445, 2.085, 18.074], [4.705, 8.363, 21.002], [4.704, 0.388, 20.817], [6.452, 0.357, 22.77], [5.887, 8.919, 14.379], [2.949, 5.608, 22.768], [9.954, 9.481, 21.312], [8.2, 1.644, 22.407], [3.07, 4.728, 18.944], [8.2, 6.893, 22.404], [1.053, 9.206, 18.349], [10.21, 4.124, 19.114], [6.749, 4.6, 16.873], [4.701, 1.646, 22.401], [4.7, 3.111, 21.012], [4.783, 8.613, 18.287], [1.485, 4.976, 16.6], [9.951, 8.046, 22.839], [9.627, 5.739, 14.879], [7.992, 9.08, 15.114], [6.449, 8.048, 22.826], [1.215, 5.433, 18.584], [4.701, 6.898, 22.396], [4.365, 4.538, 16.092], [6.449, 2.798, 22.836], [6.424, 4.108, 19.197], [1.197, 3.109, 21.011], [9.948, 5.604, 22.775], [8.207, 8.358, 21.014], [4.382, 10.425, 15.042], [9.946, 4.228, 21.304], [9.948, 2.796, 22.832], [4.194, 1.967, 15.237], [6.473, 9.308, 19.214], [8.264, 4.16, 18.218], [2.948, 4.229, 21.304], [9.794, 9.035, 19.23], [2.954, 8.047, 22.825], [10.299, 7.268, 13.776], [9.954, 0.355, 22.783], [9.464, 1.522, 16.454], [9.978, 8.824, 14.893], [2.948, 2.797, 22.831], [2.954, 9.48, 21.3], [8.207, 0.382, 20.826], [4.702, 5.633, 20.819], [1.144, 7.309, 17.947], [1.199, 1.644, 22.403], [2.956, 0.356, 22.768], [6.059, 6.911, 18.544], [6.874, 6.724, 14.785], [3.955, 6.961, 17.11], [2.977, 6.058, 15.574], [6.451, 4.229, 21.306], [8.198, 3.104, 21.012], [1.198, 6.895, 22.403], [4.249, 6.665, 13.815], [5.095, 9.894, 16.88], [8.198, 5.632, 20.822], [8.039, 7.822, 18.731], [8.204, 0.517, 15.31], [2.968, 9.317, 19.058], [1.196, 0.386, 20.822], [7.979, 8.616, 16.968], [6.458, 9.48, 21.301], [0.499, 4.102, 14.968], [6.478, 10.177, 12.199], [3.656, 5.934, 11.75], [3.436, 7.396, 8.807], [6.605, 1.104, 18.938], [8.724, 6.032, 12.403], [10.166, 1.623, 19.475], [8.274, 8.483, 12.949], [1.017, 0.103, 14.065], [2.686, 4.151, 11.579], [2.28, 1.481, 16.651], [1.578, 6.676, 14.321], [7.75, 4.911, 15.142], [0.382, 0.423, 17.482], [8.809, 6.122, 18.143]]}, "structure_after_r2SCAN": {"cell_angstrom": [10.5, 10.5, 28.0], "elements": "O O Si O O O O Si O O O Si O O O Si O Si Si O O O O O O O Si O Si Si O O O Si O O Si O Si O Si O O O O Si O O Si O Si O O O O Si O O Si O O Si Si O O Si Si O Si Si O O O O Hf O O O O O O O O O Hf Hf O Hf Hf O O Hf O Hf O O O Hf O Hf Hf O O O O O O Hf Hf O O O Hf Hf O O Hf O Hf O O Hf O O O Hf O O O O Hf Hf O Hf O O O Hf O O O O Hf Hf Na In Na Na O Na O Na O Na O In O O", "tags": "10001001100001100100101100100110101011111001100111110011100001001111001122121112221222121112211211212121222122111212121122221221111222112111212111111111111111", "positions_angstrom": [[6.377, 9.12, 9.823], [10.329, 9.98, 5.386], [3.38, 1.358, 6.089], [6.757, 5.049, 8.283], [0.876, 9.22, 9.732], [6.169, 8.656, 5.586], [4.841, 9.188, 7.768], [3.216, -0.064, 11.823], [2.74, 9.47, 15.766], [3.032, 5.545, 5.161], [8.821, 7.913, 5.462], [7.364, 7.682, 6.129], [7.902, 3.769, 6.314], [8.164, 7.318, 10.215], [3.361, 1.906, 10.154], [0.332, 0.782, 6.204], [10.494, 8.426, 7.494], [4.373, 2.075, 8.966], [10.331, 9.633, 8.584], [9.469, 2.91, 8.31], [9.139, 4.0, 10.55], [4.723, 3.605, 8.91], [4.827, 5.956, 10.005], [5.582, 0.986, 9.017], [10.488, 4.592, 6.606], [1.016, 7.548, 5.195], [10.313, 3.476, 9.583], [3.54, 8.05, 5.823], [9.413, 3.357, 6.75], [5.898, 7.145, 13.707], [7.872, 3.659, 12.956], [0.295, 0.471, 7.808], [0.8, 2.447, 10.331], [10.304, 8.426, 5.864], [2.818, 3.759, 14.196], [1.853, 0.997, 5.769], [1.397, 8.286, 10.978], [6.345, 7.007, 12.118], [4.269, 3.175, 14.656], [6.488, 1.578, 11.85], [2.252, 2.584, 11.118], [9.912, 2.078, 5.882], [6.963, 6.157, 5.826], [6.328, 4.097, 10.953], [0.777, 4.704, 9.06], [3.625, 4.202, 5.927], [1.872, 6.428, 7.326], [2.362, 1.334, 12.189], [7.718, 8.462, 9.185], [3.938, 9.906, 10.362], [5.725, 4.712, 9.57], [1.99, 9.376, 12.045], [3.558, 1.579, 7.696], [3.666, 2.724, 5.238], [5.358, 3.462, 13.453], [5.125, 9.956, 9.247], [4.259, 10.216, 13.0], [4.324, 0.111, 5.622], [2.386, 6.914, 5.843], [5.187, 4.408, 6.295], [7.48, 7.823, 7.729], [7.946, 7.202, 11.817], [4.714, 9.126, 6.167], [2.556, 3.998, 7.151], [0.217, 7.502, 11.684], [9.148, 4.308, 12.118], [6.42, 3.061, 12.248], [2.576, 7.255, 10.635], [6.7, 4.818, 6.672], [1.29, 4.928, 7.562], [10.523, 3.844, 12.758], [8.801, 9.668, 9.086], [6.874, 5.045, 22.314], [1.624, 7.799, 20.553], [5.437, 4.868, 17.861], [1.616, 5.072, 20.362], [0.752, 1.765, 14.942], [9.434, 3.276, 15.872], [8.686, 1.716, 17.752], [5.128, 7.801, 20.541], [5.126, -0.174, 20.356], [6.874, -0.205, 22.309], [5.929, 8.702, 14.241], [3.372, 5.047, 22.308], [10.377, 8.919, 20.851], [8.622, 1.082, 21.946], [3.32, 4.401, 18.515], [8.623, 6.331, 21.943], [1.612, 8.835, 17.496], [10.599, 3.549, 18.697], [7.075, 4.375, 16.604], [5.124, 1.084, 21.94], [5.123, 2.55, 20.551], [5.254, 8.167, 18.045], [1.692, 4.396, 16.346], [10.374, 7.484, 22.378], [9.946, 5.464, 14.711], [8.194, 8.779, 14.822], [6.872, 7.486, 22.365], [1.375, 5.088, 18.216], [5.124, 6.336, 21.935], [4.527, 4.199, 15.926], [6.872, 2.236, 22.375], [6.77, 3.583, 18.788], [1.62, 2.547, 20.55], [10.371, 5.042, 22.314], [8.63, 7.796, 20.553], [4.453, 10.09, 15.075], [10.369, 3.666, 20.843], [10.37, 2.234, 22.371], [4.268, 1.628, 15.183], [6.992, 8.879, 18.798], [8.622, 3.754, 17.887], [3.37, 3.667, 20.843], [10.399, 8.405, 18.634], [3.377, 7.486, 22.364], [10.639, 6.946, 13.61], [10.377, -0.206, 22.322], [9.669, 1.179, 16.132], [10.222, 8.512, 14.662], [3.371, 2.235, 22.37], [3.377, 8.919, 20.839], [8.629, -0.18, 20.365], [5.125, 5.071, 20.358], [1.823, 6.829, 17.044], [1.622, 1.083, 21.942], [3.378, -0.205, 22.307], [6.56, 6.463, 18.338], [7.156, 6.593, 14.545], [4.53, 6.637, 16.809], [3.111, 5.789, 15.577], [6.874, 3.668, 20.845], [8.62, 2.543, 20.551], [1.621, 6.333, 21.942], [4.466, 6.373, 13.732], [5.412, 9.655, 16.739], [8.621, 5.07, 20.361], [8.582, 7.353, 18.342], [8.347, 0.202, 15.053], [3.314, 8.785, 18.602], [1.619, -0.176, 20.361], [8.284, 8.107, 16.6], [6.88, 8.919, 20.84], [0.73, 3.707, 14.675], [6.49, 9.999, 12.185], [3.59, 5.851, 11.785], [3.605, 7.286, 8.754], [6.767, 0.667, 18.425], [8.85, 5.916, 12.319], [10.362, 1.002, 19.1], [8.341, 8.468, 12.71], [1.178, -0.251, 14.03], [2.655, 4.072, 11.463], [2.393, 1.586, 16.664], [1.946, 6.374, 14.002], [8.026, 4.762, 14.913], [0.604, 0.12, 17.124], [9.562, 5.678, 17.811]]}, "run_times": ["melt and quench of 2 cells with the learned potential PET-MAD, 64 runs (158 atoms): 2,750 to 7,012 s each on 4 vCPUs (AMD EPYC, Intel Xeon).", "r²SCAN relaxation, 126 runs (158 atoms): 117 to 786 s each on 16 vCPUs (AMD EPYC, Intel Xeon).", "HSE06 single point, 4 runs (158 atoms): 365 to 646 s each on 16 vCPUs (AMD EPYC)."]}